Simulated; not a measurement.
{"formula": "ScN", "space_group": "Fm-3m", "property": "relaxed structure and ground state", "method": {"name": "BLYP", "program": "dft", "in_general": "The crystal is relaxed with density functional theory in a plane-wave PAW code, using BLYP, a GGA functional, with spin. DFT starts from a learned potential's guess (PET-MAD or PET-OMat) where that lies near the starting structure, and from the starting structure too where the guess goes far. A few collinear magnetic orders are tried wherever a moment survives, and the relaxation keeps the starting symmetry unless such an order lowers it. All this is at 0 K, for perfectly ordered crystals, without zero-point energy, spin–orbit coupling, a Hubbard U or long-range dispersion forces."}, "structure": {"cell": {"a": 4.552}, "sites": [["Sc", "4a", 0, 0, 0], ["N", "4b", 0.5, 0.5, 0.5]], "relaxed_in": "BLYP", "starting_structure": "a measured one from the Crystallography Open Database", "before_relaxation": {"space_group": "Fm-3m", "cell": {"a": 4.5}, "sites": [["Sc", "4a", 0, 0, 0], ["N", "4b", 0.5, 0.5, 0.5]]}}, "values": {"volume_Å3_per_atom": 11.79, "density_g_per_cm3": 4.15, "formation_energy_eV_per_atom": -1.921, "band_gap_eV": 0.14, "least_direct_gap_eV": 1.04, "magnetic_order": "none"}, "measured": ["Measured at an unlisted temperature: a = 4.500 Å (Schuster and Bauer, Journal of the Less-Common Metals 109, 345, 1985; COD 1539297). The relaxed volume is 3.5% larger."], "notes_on_the_results": {"notes": ["Relaxed ScN: space group Fm-3m, 2 atoms in the primitive cell, 11.79 Å³ per atom, 4.15 g/cm³", "Neighbours: Sc has 6 N at 2.28 Å and 12 Sc at 3.22 Å [ScN₆ octahedron]. N has 6 Sc at 2.28 Å.", "Formation energy: −1.921 eV per atom, from hcp Sc (space group P6_3/mmc) and N₂ molecules.", "Magnetism: no moments survive from a start with parallel spins.", "Band gap (BLYP): 0.14 eV, indirect, from Γ to X. The least direct gap is 1.04 eV, at X."]}, "run_times": {"this_calculation": ["BLYP single point, 5 runs (2 atoms): from 2 s (7×7×7 k-mesh, spin-polarised) to 2 s (8×8×8 k-mesh, light settings) on 4 vCPUs (AMD EPYC), summing to 10 s.", "BLYP relaxation (2 atoms, 9×9×9 k-mesh, 5 steps): 3 s on 4 vCPUs (AMD EPYC).", "BLYP single point with band energies, 2 runs (2 atoms, 10×10×10 k-mesh): 2 s (bands at 12 k-points) and 3 s (bands at 177 k-points) on 4 vCPUs (AMD EPYC).", "Together these used 72 vCPU-seconds."]}}